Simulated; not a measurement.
{"formula": "Ba3Sc2O5Se", "space_group": "P4/mmm", "property": "Seebeck coefficient against doping and temperature", "of": {"carriers": "electrons"}, "method": {"name": "Boltzmann equation at a constant relaxation time, on HSE06's bands with spin–orbit coupling, as our own script fitted them to its levels and r²SCAN's", "program": "The DFT code and BoltzTraP2 26.3.1", "known_error": "In our only tests with gaps over 1 eV in r²SCAN, on three oxides and TiCoSb, whose gaps reach 2.2 eV, it fell short of all 14 measured coefficients, typically by a third. Our checks add no k-points between the lines that a note describes, so a value can occasionally be off by several times what they show, above all where many bands cross near an edge, as in a supercell."}, "notes": ["Each mass is that of one parabolic band with as many electrons and the same conductivity or Seebeck coefficient.", "The values without an axis are for grains of all orientations side by side.", "While one sign of carrier conducts, the coefficient depends on how the relaxation time changes with energy, and not on its length. The second set of values has scattering in proportion to the density of states, which in doped crystals missed measurements by more, nearly always falling short, and sometimes had the wrong sign.", "Doping only moves the Fermi level in the static crystal's bands, which is crude at 10²¹ per cm³. Phonon drag and polarons are left out, and whether the crystal can be so doped or so heated isn't calculated.", "The remaining notes are on the crystal's structure and ground state.", "The gap in r²SCAN is typically 20 to 30% too narrow, by our tests."], "values": {"net_doping_per_cm3": [1e+18, 1e+19, 1e+20, 1e+21], "seebeck_coefficient_microvolt_per_K": {"300 K": [-435, -242, -94, -33], "600 K": [-541, -345, -172, -63], "900 K": [-610, -413, -228, -86]}, "seebeck_coefficient_with_scattering_by_density_of_states_microvolt_per_K": {"300 K": [-387, -195, -44, -21], "600 K": [-470, -274, -99, -35], "900 K": [-528, -331, -148, -48]}, "seebeck_coefficient_by_axis_microvolt_per_K": {"a": {"300 K": [-436, -244, -96, -39], "600 K": [-546, -350, -178, -73], "900 K": [-620, -423, -238, -100]}, "c": {"300 K": [-432, -239, -91, -23], "600 K": [-535, -339, -164, -44], "900 K": [-597, -400, -213, -60]}}, "conductivity_over_relaxation_time_1e18_per_ohm_m_s": {"300 K": [0.045, 0.45, 4.2, 32], "600 K": [0.042, 0.42, 4.0, 32], "900 K": [0.039, 0.39, 3.8, 31]}, "conductivity_over_relaxation_time_by_axis_1e18_per_ohm_m_s": {"a": {"300 K": [0.036, 0.36, 3.5, 30], "600 K": [0.035, 0.35, 3.4, 30], "900 K": [0.033, 0.33, 3.3, 30]}, "c": {"300 K": [0.063, 0.63, 5.8, 36], "600 K": [0.057, 0.57, 5.3, 34], "900 K": [0.051, 0.51, 4.8, 32]}}, "fermi_level_above_the_conduction_band_bottom_eV": {"300 K": [-0.07, 0.0, 0.11, 0.38], "600 K": [-0.19, -0.07, 0.08, 0.37], "900 K": [-0.34, -0.16, 0.04, 0.36]}, "conductivity_mass_in_electron_masses": {"300 K": [0.62, 0.63, 0.66, 0.89], "600 K": [0.67, 0.67, 0.7, 0.89], "900 K": [0.72, 0.72, 0.75, 0.92]}, "seebeck_mass_in_electron_masses": {"300 K": [0.63, 0.63, 0.72, 1.1], "600 K": [0.72, 0.73, 0.8, 1.1], "900 K": [0.82, 0.83, 0.87, 1.0]}, "highest_power_factor_over_relaxation_time_1e10_W_per_m_K2_s": {"300 K": 4.2, "600 K": 14, "900 K": 26}, "doping_at_that_power_factor_per_cm3": {"300 K": 2e+20, "600 K": 4e+20, "900 K": 5e+20}, "seebeck_coefficient_at_that_power_factor_microvolt_per_K": {"300 K": -66, "600 K": -101, "900 K": -128}, "with_a_coefficient_of_at_least_100_microvolt_per_K": {"highest_power_factor_over_relaxation_time_1e10_W_per_m_K2_s": {"300 K": 3.7}, "doping_at_that_power_factor_per_cm3": {"300 K": 9e+19}, "seebeck_coefficient_at_that_power_factor_microvolt_per_K": {"300 K": -100}}, "gap_of_these_bands_eV": 3.28}, "structure": {"cell": {"a": 4.169, "c": 11.54}, "sites": [["Ba", "1a", 0, 0, 0], ["Ba", "2g", 0, 0, 0.3431], ["Sc", "2h", 0.5, 0.5, 0.1713], ["O", "1c", 0.5, 0.5, 0], ["O", "4i", 0, 0.5, 0.195], ["Se", "1d", 0.5, 0.5, 0.5]], "relaxed_in": "r²SCAN", "starting_structure": "a calculated one, made by putting other elements into a structure from the Materials Project or the Crystallography Open Database and relaxing it with the learned potential PET-OMat"}, "ground_state": {"method": "r²SCAN", "program": "dft", "energy_above_hull_meV_per_atom": 0, "magnetic_order": "none"}, "notes_on_the_results": {"notes": ["The bands are r²SCAN's, corrected by a fit to HSE06's own levels at 52 k-points. Near the edges the fit misses a point that is left out of it by about 7 meV, on average.", "The bands have a gap of 3.28 eV, against a gap of 2.73 eV in r²SCAN with spin–orbit coupling.", "Within 0.3 eV of their bottom, the conduction bands have minima at M (one valley) and at Γ (one valley, 0.14 eV higher). Valleys with a barrier of under 15 meV between them count as one. Where two bands cross, the interpolation can make the crossing look like a valley.", "The sums count the calculated bands' states within 1.2 eV of the band edges, with BoltzTraP2's limit on the Fermi function's argument (fd._FD_XMAX) set to 60. For the second set, our script finds the mean squared velocity at each energy in bins of 0.005 meV, on up to eight randomly shifted k-meshes.", "BoltzTraP2 interpolated the bands from 578 k-points that symmetry leaves distinct, and misses further points near the edges by about 1 meV. The crystal's lattice planes lie up to 11.5 Å apart, so each k-point near a band edge was put on a line of 16 across the zone, at right angles to those planes. As a check, the sums were repeated with lines of half as many, and with a Fourier series that is smoother from one line to the next, each time with other random shifts. That changes the given tables of Seebeck coefficients and conductivities by 1% or less, with a coefficient's size taken as at least 86 μV/K and at most 500.", "The highest power factor is sought among the dopings of 10¹⁷ to 10²¹ per cm³ that give the coefficient the carriers' own sign, and leave the Fermi level within 0.5 eV of the gap. At 300 K its coefficient is under 100 μV/K in size, so the carriers' own conduction of heat would leave a poor thermoelectric."]}, "run_times": {"this_property": ["r²SCAN+SOC single point with band energies, 5 runs (11 atoms, 50 k-points): from 14 s (bands at 30 k-points) to 22 s (bands at 88 k-points) on 16 vCPUs, summing to 78 s.", "r²SCAN+SOC single point with band energies (11 atoms, 50 k-points, bands at 6 k-points): 28 s on 4 vCPUs (Intel Xeon).", "Gaussian-process model of a hybrid's correction to the bands, 3 runs: 1 to 2 s each on 4 vCPUs (AMD EPYC), summing to 4 s.", "HSE06+SOC single point with band energies, 2 runs (11 atoms, 16 k-points, light settings): 2.5 min (bands at 26 k-points) and 2.6 min (bands at 20 k-points) on 16 vCPUs (Intel Xeon).", "r²SCAN+SOC single point with band energies, 4 runs (11 atoms, 50 k-points, bands at 106 k-points): 55 to 61 s each on 16 vCPUs (Intel Xeon), summing to 3.9 min.", "BoltzTraP2, band interpolation and Boltzmann transport, 3 runs (11 atoms, 9 bands): from 20 s to 28 s (both of those: 578 irreducible k-points) on 4 vCPUs (AMD EPYC), summing to 74 s.", "BoltzTraP2, band interpolation and search for valleys (11 atoms, 9 bands, 160 irreducible k-points): 3 s on 4 vCPUs (AMD EPYC).", "Together these used 2.9 vCPU-hours."]}}